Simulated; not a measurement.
{"subject": "A step of wet etching: the Ge–H bond of GeH(SiH₃)₂–H, attacked in water by ClO⁻, as an oxidant, with 3 further water molecules", "context": "The cluster is a free molecule that stands for one site of SiGe, with no lattice to hold it. The etchant is met in alkaline hypochlorite. Clusters and etchants are crossed systematically, so this needn't be a workable etch, and one step's rate isn't a film's etch rate.", "cluster_smiles": "[SiH3][GeH:1]([SiH3])[H:2]", "etchant_smiles": "[O-:3][Cl:4]", "numbered_atoms": "1 is the centre, 2 leaves it, and 3 or an atom like it attacks, and parts from 4. Protons on N, O, S and halogens are free to move, so the names are of the starting forms.", "total_charge": -1, "method": {"search": "A learned potential (OrbMol-v2), with a correction for the solvent that we fitted to DFT, searched at random for the complexes, intermediates and saddles, with protons passing directly or by way of the other molecules. It kept only paths on which the named etchant breaks the named bond, though a water may bind the centre too, and which leave the cluster's other bonds whole. So an attack by another of the molecules, on another bond or on a capping group may be faster. Most of that search ran on a quicker network that we taught to copy the potential, which then refined the lowest. All structures are closed shells, so no path by way of radicals, or of the solid's own electrons and holes, was searched.", "structures_and_vibrations": "B3LYP-D4 in PySCF, in a C-PCM continuum of water with SMD's radii (but at least 2 Å for metals), then converged the lowest candidates, followed each saddle downhill to both its ends by relaxations in short steps, and gave the vibrations, by differences of its forces. Its basis is def2-SVP on H to F, and def2-TZVP on heavier atoms without the main groups' f functions, with diffuse functions on N, chalcogens and halogens. Every structure, vibration and energy here is from DFT or beyond. ", "energies": "Final energies are single points by PySCF, in the def2-TZVPD basis with density fitting, in SMD's continuum of water at 25 °C, with SMD18's radii for Br and I and at least 2 Å for each metal. Elements past Kr have def2's scalar-relativistic core potentials, and there is no other relativity, no spin–orbit coupling and no counterpoise correction. The second continuum is C-PCM, with 1.2 times the van der Waals radii (1.32 Å for H, and at least 2.4 Å for metals) and no surface tensions. The values in a vacuum are on the same structures. There most ions with two or more negative charges don't bind their last electrons, which only the basis holds in. CCSD(T) is a composite estimate of its basis limit in a vacuum, with ωB97M-V's solvation energy added: Hartree–Fock in quadruple zeta, MP2's correlation extrapolated from triple and quadruple zeta (both by PySCF), and Psi4's DLPNO-CCSD(T) less its local MP2 in triple zeta, with its normal cut-offs, but for a tight one on pairs and looser ones on triples. The bases are jun-cc-pV(n+d)Z for H, B to F and Al to Cl, cc-pwCVnZ for the d block, and aug-cc-pwCVnZ less its highest diffuse shell for the heavier p block, with core potentials from Cu on. The d block's outer cores and the heavier p block's d shells are correlated, and other cores are frozen. On 14 small reactions of ours, the local approximation was 0.014 eV (0.6% of their mean size) from canonical CCSD(T) on average, and at most 0.04 eV (3%), and bound every complex a little too weakly.", "charges_and_bond_orders": "Charges, Wiberg's bond orders (both in intrinsic atomic orbitals) and frontier levels are ωB97M-V's in SMD. Atoms are numbered by their lines in that point's own structure, and angles are in degrees.", "free_energies": "A free energy adds to each method's energy the zero-point and thermal terms of a rigid rotor and harmonic oscillator, with Grimme's free-rotor entropy for soft modes, at 1 mol/L. Each state is the lowest arrangement that was found for it, with no symmetry number or entropy of conformers, so values are for one bond. Changes of conformer and of hydrogen bonds, the moves of protons away from an intermediate's centre or within the reactants' and products' complexes, and a metal's uptake of water are all taken to be fast.", "barriers_and_rates": "The barrier is the largest rise in free energy along the path, from the separate reactants, their complex, or any intermediate that is reached before that rise's top. B3LYP-D4, with estimated thermal terms, judges which minima off the path are so reached. But where such a minimum seemed deep enough to raise the barrier, and its way in lay within about 30 kJ/mol of that top, ωB97M-V at 25 °C settles it for all methods. Every method's barrier is along the path that is lowest by ωB97M-V, which needn't be its own lowest. Rates are Eyring's, with no tunnelling or recrossing. The continuum is that of pure water at 25 °C at every temperature, which is a rough stand-in for a hot or concentrated bath, and its own entropy is counted in the energy. Bringing molecules together costs a gas's entropy here, so a barrier from the separate reactants probably grows too fast with temperature, by roughly 15 kJ/mol in 100 K, and these rates give no reliable activation energy."}, "known_errors": "These calculations missed their check against measurements, in every method. On 31 measured rates of molecules in water, ωB97M-V's barriers are 13 kJ/mol (17%) off on average, which is over a hundredfold in rate. It orders 49 of 53 clearly different pairs of molecules' rates rightly, but its differences are about as far off as the measured ones are large. Against 19 etch rates of Si, Ge and their compounds, each taken as one site's barrier, it's 27 kJ/mol (30%) off, and orders only 16 of 21 clear pairs rightly, so it doesn't predict selectivities. Its 22 activation energies are 30 kJ/mol (51%) too low on average. No molecule tested an oxidation, fluoride's attack on Si, or any bond of Si or Ge but Si–O, and nothing tested HfO₂, ZrO₂, a low-k film or any III–V compound but AlN. For bonds of Ge, ωB97M-V rightly makes SiGe slower than Si in TMAH, but with a barrier 40 kJ/mol (46%) too high. That of Ge in H₂O₂ is 57 (83%) too high, which wrongly makes it slower than Si there, though it really etches far faster. The products' complex is the lowest oxidised form that was found, which may lie further steps beyond the last saddle. The search sought only the transfer of the oxidant's O, and not of its Cl, which may be much faster. In our own tests, three new searches in place of the one, with an earlier and less thorough way of following them up, moved 102 barriers by 4 kJ/mol (6%) on average, 13 of them by over 10, and by at most 26. Converging and vibrating the structures again in a triple-zeta basis on every atom moved 21 smaller cases' barriers by 1.2 kJ/mol (1.4%) on average, and by at most 4. The forces leave out the grid's response. Adding it, on a finer grid, moved 34 structures' free energies by 0.3 kJ/mol on average (0.4% of a typical barrier), and by at most 3.", "separate_reactants": {"about": "The zero of every level is the cluster alone at 1 mol/L, and the etchant together with its waters at 1 mol/L, each in the continuum.", "cluster": {"centre": "Ge2", "centre's_charge": 0.05, "centre's_neighbours": [{"atoms": "Ge2–H7", "group": "H, which leaves", "length_ang": 1.545, "bond_order": 0.97, "charge": -0.07}, {"atoms": "Ge2–Si1", "group": "SiH₃", "length_ang": 2.391, "bond_order": 1.0, "charge": 0.44, "angle_from_the_leaving_atom": 109}, {"atoms": "Ge2–Si3", "group": "SiH₃", "length_ang": 2.391, "bond_order": 1.0, "charge": 0.44, "angle_from_the_leaving_atom": 109}, {"atoms": "Ge2–H8", "group": "H", "length_ang": 1.545, "bond_order": 0.97, "charge": -0.07, "angle_from_the_leaving_atom": 107}], "highest_filled_eV": -9.633, "lowest_empty_eV": 1.108}, "etchant_with_its_waters": {"molecules": "OCl⁻ + 3 H₂O", "highest_filled_eV": -9.177, "imaginary_modes_counted_as_real_per_cm": ["35i"]}}, "mechanism": "oxidation in one step", "lowest_path_found": [{"point": "the reactants' complex", "molecules": "GeSi₂H₈ + OCl⁻ + 3 H₂O", "free_energy_at_25_C_kJ_per_mol": {"ωB97M-V": 31.1, "PBE0-D3(BJ)": 31.2, "r²SCAN-D4": 31.1, "LC-ωPBE-D3(BJ)": 32.0, "ωB97M-V in C-PCM": 40.6}, "energy_without_thermal_terms_by_ωB97M-V_kJ_per_mol": -24.4, "centre": "Ge2", "centre's_charge": 0.05, "centre's_neighbours": [{"atoms": "Ge2–H4", "group": "H, which leaves", "length_ang": 1.544, "bond_order": 0.96, "charge": -0.07}, {"atoms": "Ge2–Si1", "group": "SiH₃", "length_ang": 2.39, "bond_order": 1.0, "charge": 0.43, "angle_from_the_leaving_atom": 111}, {"atoms": "Ge2–Si3", "group": "SiH₃", "length_ang": 2.391, "bond_order": 1.0, "charge": 0.44, "angle_from_the_leaving_atom": 110}, {"atoms": "Ge2–H13", "group": "H", "length_ang": 1.547, "bond_order": 0.97, "charge": -0.07, "angle_from_the_leaving_atom": 107}], "imaginary_modes_counted_as_real_per_cm": ["11i"]}, {"point": "saddle 1", "what": "Between the two ends of its descents, Ge2–O5 forms, H4–O5 forms, Ge2–H4 breaks and O5–Cl6 breaks.", "unstable_mode_per_cm": "635i", "that_mode_mostly_changes": ["H4–O5", "Ge2–H4"], "free_energy_at_25_C_kJ_per_mol": {"ωB97M-V": 129.5, "PBE0-D3(BJ)": 102.0, "r²SCAN-D4": 75.2, "LC-ωPBE-D3(BJ)": 153.6, "ωB97M-V in C-PCM": 131.7}, "energy_without_thermal_terms_by_ωB97M-V_kJ_per_mol": 71.3, "centre": "Ge2", "centre's_charge": 0.06, "centre's_neighbours": [{"atoms": "Ge2–H4", "group": "H, which leaves", "length_ang": 1.658, "bond_order": 0.64, "charge": 0.07}, {"atoms": "Ge2–Si1", "group": "SiH₃", "length_ang": 2.389, "bond_order": 0.99, "charge": 0.44, "angle_from_the_leaving_atom": 111}, {"atoms": "Ge2–Si3", "group": "SiH₃", "length_ang": 2.391, "bond_order": 0.99, "charge": 0.44, "angle_from_the_leaving_atom": 105}, {"atoms": "Ge2–O5", "group": "O(Cl)", "length_ang": 2.928, "bond_order": 0.14, "charge": -0.69, "hydrogen_bonds_accepted": 2, "angle_from_the_leaving_atom": 7}, {"atoms": "Ge2–H13", "group": "H", "length_ang": 1.548, "bond_order": 0.96, "charge": -0.06, "angle_from_the_leaving_atom": 106}], "other_changing_bonds": [{"atoms": "H4–O5", "length_ang": 1.3, "bond_order": 0.31}, {"atoms": "O5–Cl6", "length_ang": 1.999, "bond_order": 0.67}]}, {"point": "the products' complex", "molecules": "GeSi₂H₈O + Cl⁻ + 3 H₂O", "free_energy_at_25_C_kJ_per_mol": {"ωB97M-V": -307.2, "PBE0-D3(BJ)": -304.2, "r²SCAN-D4": -305.4, "LC-ωPBE-D3(BJ)": -304.7, "ωB97M-V in C-PCM": -310.2}, "energy_without_thermal_terms_by_ωB97M-V_kJ_per_mol": -381.1, "centre": "Ge2", "centre's_charge": 0.49, "centre's_neighbours": [{"atoms": "Ge2–H4", "group": "H(O), which leaves", "length_ang": 2.399, "bond_order": 0, "charge": 0.38}, {"atoms": "Ge2–Si1", "group": "SiH₃", "length_ang": 2.4, "bond_order": 0.97, "charge": 0.42}, {"atoms": "Ge2–Si3", "group": "SiH₃", "length_ang": 2.4, "bond_order": 0.96, "charge": 0.42}, {"atoms": "Ge2–O5", "group": "OH", "length_ang": 1.841, "bond_order": 0.72, "charge": -0.83, "hydrogen_bonds_accepted": 2}, {"atoms": "Ge2–H13", "group": "H", "length_ang": 1.542, "bond_order": 0.95, "charge": -0.08}]}], "barrier": {"at_25_C_kJ_per_mol": {"ωB97M-V": 129.5, "PBE0-D3(BJ)": 102.0, "r²SCAN-D4": 75.2, "LC-ωPBE-D3(BJ)": 153.6, "ωB97M-V in C-PCM": 131.7}, "range_over_the_methods_kJ_per_mol": 78.4, "that_range_as_percent_of_ωB97M-V's_barrier": 61, "by_ωB97M-V_it_runs": "from the separate reactants to saddle 1", "its_parts_by_ωB97M-V_kJ_per_mol": {"energy_in_a_vacuum": 53.8, "the_continuum": 17.5, "zero_point_energy": 1.8, "thermal_enthalpy": -1.3, "minus_T_times_entropy": 57.7}, "the_same_rise_by_the_structures'_B3LYP-D4_kJ_per_mol": 91.6}, "rates": [{"celsius": 25, "barrier_by_ωB97M-V_kJ_per_mol": 129.5, "log10_of_the_rate_per_second_with_1_mol_per_L_of_etchant": {"ωB97M-V": -9.9, "PBE0-D3(BJ)": -5.1, "r²SCAN-D4": -0.4, "LC-ωPBE-D3(BJ)": -14.1, "ωB97M-V in C-PCM": -10.3}, "log10_of_the_dilute_rate_constant_from_the_separate_reactants_by_ωB97M-V_L_per_mol_s": -9.9}, {"celsius": 80, "barrier_by_ωB97M-V_kJ_per_mol": 139.9, "log10_of_the_rate_per_second_with_1_mol_per_L_of_etchant": {"ωB97M-V": -7.8, "PBE0-D3(BJ)": -3.7, "r²SCAN-D4": 0.2, "LC-ωPBE-D3(BJ)": -11.4, "ωB97M-V in C-PCM": -8.1}}], "net_reaction": {"about": "That bond's reaction with the neutral reagent, between separate molecules in the continuum with no explicit water, each at 1 mol/L but for water, which is pure. The path's own products may differ from these, as by taking up water. Against eight measured equilibria, ωB97M-V's net reactions are 28 kJ/mol (109%) too favourable for the four in which HF replaces a borate's OH, and 6 (47%) off on average for the rest.", "smiles": "OCl + [SiH3][GeH2][SiH3] >> Cl + [OH][GeH]([SiH3])[SiH3]", "free_energy_at_25_C_kJ_per_mol": {"ωB97M-V": -261.2, "PBE0-D3(BJ)": -258.2, "r²SCAN-D4": -261.0, "LC-ωPBE-D3(BJ)": -265.5, "CCSD(T)": -264.2, "ωB97M-V in C-PCM": -257.3}, "energy_without_thermal_terms_by_ωB97M-V_kJ_per_mol": -267.9}, "starts_in_the_search": 8205, "doubts": ["Some of these results are doubtful; see the notes after them."], "series": ["Ge–H, with H or SiH₃ on the centre, in which what changes is the number of SiH₃ groups on the centre", "MH–H with two M′H₃ groups, in which what changes is the elements M and M′", "GeH(SiH₃)₂–H with each etchant"], "structures_ang": {"the separate cluster": ["Si -1.481 -1.152 -0.720", "Ge -0.502 0.791 0.270", "Si 1.864 0.550 0.514", "H -1.223 -2.344 0.131", "H -2.951 -0.991 -0.875", "H -0.888 -1.396 -2.061", "H -0.806 2.025 -0.609", "H -1.141 1.042 1.655", "H 2.465 1.764 1.126", "H 2.170 -0.618 1.382", "H 2.494 0.328 -0.813"], "the reactants' complex": ["Si 1.824 -1.486 1.047", "Ge -0.253 -1.960 -0.038", "Si -2.113 -1.081 1.178", "H -0.246 -1.417 -1.483", "O 0.462 2.064 -0.824", "Cl 0.690 3.601 -1.523", "O -1.863 1.168 -1.778", "O 0.243 2.472 1.798", "O 2.134 0.422 -2.100", "H 2.012 -0.026 1.227", "H 1.828 -2.128 2.389", "H 2.968 -2.029 0.269", "H -0.417 -3.495 -0.137", "H -1.901 0.348 1.519", "H -2.271 -1.840 2.448", "H -3.373 -1.203 0.400", "H -0.990 1.497 -1.417", "H -1.691 0.243 -2.009", "H 0.318 2.305 0.814", "H -0.482 1.898 2.086", "H 1.506 1.030 -1.613", "H 1.615 -0.381 -2.254"], "saddle 1": ["Si 1.402 -1.843 -0.246", "Ge 1.238 0.332 -1.223", "Si 2.699 1.926 -0.203", "H -0.285 0.958 -1.029", "O -1.464 1.247 -0.563", "Cl -3.274 1.963 -0.107", "O -2.392 -1.229 -1.040", "O -1.999 -1.795 1.693", "O -0.793 0.737 1.987", "H 2.732 -2.424 -0.572", "H 0.349 -2.750 -0.764", "H 1.282 -1.742 1.230", "H 1.466 0.264 -2.752", "H 2.492 3.275 -0.791", "H 4.123 1.539 -0.385", "H 2.406 1.989 1.252", "H -2.070 -0.289 -0.903", "H -3.330 -1.143 -1.262", "H -1.546 -0.948 1.904", "H -2.190 -1.706 0.733", "H 0.174 0.670 2.003", "H -1.018 0.967 1.037"], "the products' complex": ["Si -0.189 0.165 3.216", "Ge 0.048 1.345 1.140", "Si 2.302 1.868 0.504", "H -0.197 -0.623 -0.210", "O -0.638 0.264 -0.183", "Cl -0.898 -2.390 -3.363", "O -2.912 -0.795 -1.414", "O 0.471 -2.206 -0.548", "O 0.071 0.641 -2.866", "H -1.614 -0.184 3.447", "H 0.614 -1.084 3.167", "H 0.297 1.010 4.338", "H -0.875 2.579 1.065", "H 2.316 2.545 -0.818", "H 3.091 0.613 0.414", "H 2.925 2.760 1.516", "H -2.221 -0.325 -0.898", "H -2.387 -1.320 -2.055", "H 0.086 -2.881 0.031", "H 0.058 -2.366 -1.432", "H -0.160 0.649 -1.910", "H -0.187 -0.264 -3.142"]}, "notes_on_the_results": {"doubts": ["The structures' own method gives a barrier 38 kJ/mol lower, so ωB97M-V's own saddle may lie elsewhere."]}, "run_times": ["search by a learned potential (OrbMol-v2) plus a model of solvation, 4 runs (11 to 22 atoms): 15 to 1,063 s each on 16 vCPUs (AMD EPYC).", "convergence of saddles, with the descents to their ends, by B3LYP-D4 in C-PCM water, in PySCF (22 atoms): 702 s on 8 vCPUs (AMD EPYC).", "relaxation of the lowest candidates by B3LYP-D4 in C-PCM water, in PySCF, 2 runs (22 atoms): 336 to 786 s each on 8 vCPUs (AMD EPYC, Intel Xeon).", "vibrations by B3LYP-D4 in C-PCM water, in PySCF, 3 runs (22 atoms): 463 to 698 s each on 16 vCPUs (AMD EPYC, Intel Xeon).", "relaxation of the lowest candidates by B3LYP-D4 in C-PCM water, in PySCF, 5 runs (2 to 12 atoms): 16 to 142 s each on 4 vCPUs (AMD EPYC, Intel Xeon).", "vibrations by B3LYP-D4 in C-PCM water, in PySCF, 5 runs (2 to 12 atoms): 7 to 249 s each on 4 vCPUs (AMD EPYC).", "search by a learned potential (OrbMol-v2) plus a model of solvation, 2 runs (2 to 3 atoms): 9 to 51 s each on 4 vCPUs (AMD EPYC).", "def2-TZVPD single points in PySCF, in four functionals in SMD water, and in ωB97M-V also in C-PCM and a vacuum, 8 runs (2 to 22 atoms): 9 to 508 s each on 4 vCPUs (AMD EPYC)."]}